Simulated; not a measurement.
{"formula": "K2MnP2S6", "space_group": "P2_1/c", "property": "electric field gradients and quadrupole couplings", "method": {"name": "r²SCAN+rVV10", "program": "dft", "known_error": "In our tests on 74 crystals, none a known magnet or with a U, 83 quadrupole couplings lay typically 10% from the measured ones, but small ones can be far off, and in four salts with nearly degenerate d orbitals Fe's Mössbauer splittings were mostly 1.6 to 3 times too large."}, "notes": ["The gradients are for atoms at rest. Vzz is the tensor's principal value of largest size. A coupling is the size of eQVzz/h, for the isotope's tabulated quadrupole moment Q (Stone, IAEA, INDC(NDS)-0833, 2021). A site's number counts its element's sites in the structure's order.", "The gradients are those of the magnetic state, whose order, uneven filling of the orbitals or slight distortion can give a site a gradient or an asymmetry that the structure's symmetry forbids. Where it makes a site's atoms differ, the largest is given. An NQR line leaves out the hyperfine field of that order, which would split it.", "The remaining notes are on the crystal's structure and ground state.", "Without a U, the gap in r²SCAN+rVV10 of a compound with moments on an open d shell can be several times too narrow.", "r²SCAN+rVV10 can choose the wrong magnetic order, or give one to a crystal that really has none."], "structure": {"cell": {"a": 6.158, "b": 12.076, "c": 8.488, "beta": 122.85}, "sites": [["K", "4e", 0.309, 0.1869, 0.5302], ["Mn", "2a", 0, 0, 0], ["P", "4e", 0.3476, 0.5364, 0.3634], ["S", "4e", 0.0645, 0.0791, 0.7427], ["S", "4e", 0.2145, 0.6701, 0.4305], ["S", "4e", 0.459, 0.0656, 0.263]], "relaxed_in": "r²SCAN+rVV10", "starting_structure": "a calculated one from the Materials Project"}, "values": {"sites": {"K": {"Vzz_1e21_V_per_m2": -1.1, "asymmetry": 0.31, "isotope": "39K", "quadrupole_coupling_size_MHz": 1.61, "highest_NQR_line_MHz": 0.816}, "Mn": {"Vzz_1e21_V_per_m2": 1.97, "asymmetry": 0.16, "Vzz_axis": "at 79° to its shortest bond (to S)", "isotope": "55Mn", "quadrupole_coupling_size_MHz": 15.8, "highest_NQR_line_MHz": 4.7}, "P": {"Vzz_1e21_V_per_m2": -1.13, "asymmetry": 0.26}, "S1": {"Vzz_1e21_V_per_m2": 17.5, "asymmetry": 0.3, "isotope": "33S", "quadrupole_coupling_size_MHz": 29.4, "highest_NQR_line_MHz": 14.9}, "S2": {"Vzz_1e21_V_per_m2": 17.4, "asymmetry": 0.28, "isotope": "33S", "quadrupole_coupling_size_MHz": 29.2, "highest_NQR_line_MHz": 14.8}, "S3": {"Vzz_1e21_V_per_m2": 17.8, "asymmetry": 0.25, "isotope": "33S", "quadrupole_coupling_size_MHz": 29.9, "highest_NQR_line_MHz": 15.1}}}, "ground_state": {"method": "r²SCAN+rVV10", "program": "dft", "energy_above_hull_meV_per_atom": 0, "magnetic_order": "antiferromagnetic"}, "notes_on_the_results": {"notes": ["By Löwdin's projections, Mn's d orbitals hold 5.33 electrons, and dxy + dx²−y² − (dxz + dyz)/2 − dz² is +0.02, with z along the axis of Vzz. These counts move charge from anions to cations, so they compare only between sites with like neighbours, and to about 0.03 electron. A positive imbalance makes Vzz more positive, but uneven p orbitals, which aren't counted, often outweigh it."]}, "run_times": {"this_property": ["r²SCAN+rVV10 single point with electric field gradients (44 atoms, 45 k-points, spin-polarised): 45 s on 16 vCPUs (AMD EPYC).", "r²SCAN+rVV10 single point (44 atoms, 45 k-points, spin-polarised): 77 s on 16 vCPUs (AMD EPYC).", "Together these used 33 vCPU-minutes."]}}